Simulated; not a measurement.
{"formula": "CaZnOS", "space_group": "P6_3mc", "property": "a U for most anions' p and metals' d shells, and the gap", "method": {"name": "ACBN0, starting from the crystal as relaxed in r²SCAN", "program": "Octopus 16.4; Quantum ESPRESSO 7.5", "run_in": "PBEsol+U by ACBN0", "as_run": ["Octopus calculated a U, less its J, for each shell below, from its own orbitals and occupations by ACBN0, self-consistently in PBEsol, without spin or spin–orbit coupling and with no atom moved."], "by_quantity": ["band gap: PBEsol with ACBN0's U's"], "in_general": "ACBN0 gives most anions' p shells and most metals' filled or filling d shells a U, from their Hartree–Fock energy, self-consistently in PBEsol without spin–orbit coupling. Its orbitals aren't orthogonalised, which can change gaps by 1 eV. A magnet starts from its ground state's order, and its orbitals' states aren't searched. On 67 crystals, four magnetic, our tests missed measured gaps by 0.5 eV on average, and by up to 2.4. Octopus calculates the U's and the bands, and Quantum ESPRESSO checks the gap with the same U's. Our own scripts read the gaps from them."}, "notes": ["Octopus calculated a U, less its J, for each shell below, from its own orbitals and occupations by ACBN0, self-consistently in PBEsol, without spin or spin–orbit coupling and with no atom moved.", "The band edges were sought on the k-mesh, and at the ground state's own edges and nearest valleys."], "structure": {"cell": {"a": 3.75, "c": 11.333}, "sites": [["Ca", "2b", "1/3", "2/3", 0], ["Zn", "2a", 0, 0, 0.229], ["O", "2a", 0, 0, 0.0616], ["S", "2b", "1/3", "2/3", 0.3107]], "relaxed_in": "r²SCAN", "starting_structure": "a calculated one from the Materials Project"}, "values": {"band_gap_by_ACBN0_in_eV": 3.4, "mean_U_of_the_most_electronegative_anion's_p_shell_by_ACBN0_in_eV": 3.1}, "notes_on_the_results": {"notes": ["Hubbard U: Zn 3d 13.08, O 2p 3.11 and S 3p 1.90 eV. No other shell gets one. A state counts towards a U by its share on that shell, so the U is smaller, often by half, where the shell's band mixes with another.", "Band gap: those U's give 3.40 eV (Quantum ESPRESSO, which checks it, gives 3.42 eV). It is direct. In plain PBEsol, on the same structure, the gap is 2.66 eV."]}, "run_times": {"this_calculation": ["Octopus, PBEsol ACBN0 self-consistent DFT+U ground state with a second run without U (8 atoms, 32 k-points, 22×22×68 real-space grid): 5.7 min on 16 vCPUs (Intel Xeon)."]}}